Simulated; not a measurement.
{"material": "amorphous Al₆₄Y₃₆ oxide", "family": "silicate glasses and oxynitrides", "design": {"base": "Al", "second": "Y", "second_percent": 36, "third": null, "third_percent": 0, "fourth": null, "fourth_percent": 0, "nitrogen": 0}, "nominal_atomic_percent": {"Al": 25.6, "O": 60.0, "Y": 14.4}, "method": "One cell of this glass, which learned potentials quenched from the melt and DFT then relaxed. One cell's values scatter about the glass's. Springs kept the hot anions from pairing. So fast a quench leaves more disorder than a real glass has, and the composition may really crystallise or unmix. VASP then calculated the cells in r²SCAN+rVV10 at one k-point, without spin. A learned potential proposes how the ions follow a strain or a field, and directions in which it slides are pinned. That can leave one cell's modulus a fifth too high. The moduli are Voigt's averages, an upper bound. Neighbours are counted within 1.32 times the cation's usual distance to its three nearest anions, and their means are over the cations. The mean bond length averages each kind of bond's median. The formation energy is from the elements' crystals and molecules, with no correction. The electrons' responses are plain r²SCAN's. The spectrum is of independent electrons on a finer mesh, with the empty bands raised by HSE06's shift. Tauc's line is fitted where α is 30,000 to 200,000 per cm, and no gap is given where it ends well below the cells' lowest transitions. The index is at 633 nm, from ε∞ in a finite field, with that spectrum's dispersion.", "check_against_measurements": {"summary": "Against measurements on dense films and bulk glasses of oxides and oxynitrides, this method's mean error, and its root-mean-square error in a change, were: density 1% low and 5% (45 cases); Young's modulus 18% low and 21% (29 cases); index 1% high and 3% (34 cases); dielectric constant κ 3% low and 37% (76 cases); Tauc gap 13% low and 23% (31 cases, and 1 with no value). Over amorphous materials of all sorts, they were 1% high and 2% for 50 bond lengths, and 1% high and 13% for 53 coordination numbers. No formation energy or thermal conductivity was compared.", "properties": {"density": {"bar": "met", "least_change_taken_as_resolved": "12%"}, "Young's modulus": {"bar": "missed, with an error in a change of 21% (23% among films), against a bar of 11% and 64% for predicting no change", "least_change_taken_as_resolved": "26%"}, "refractive index": {"bar": "missed, with an error in a change of 4.1% among films, against a bar of 3.5% and 19% for predicting no change", "least_change_taken_as_resolved": "7%"}, "dielectric constant κ": {"bar": "missed, with an error in a change of 37% (45% among films), against a bar of 15% and 90% for predicting no change", "least_change_taken_as_resolved": "45%"}, "Tauc gap": {"bar": "missed, with an error in a change of 23%, against a bar of 9% and 39% for predicting no change", "least_change_taken_as_resolved": "26%"}, "mean bond length": {"bar": "missed, with an error in a change of 2.7% among films, against a bar of 2% and 22% for predicting no change", "least_change_taken_as_resolved": "4%"}, "mean coordination number": {"bar": "missed, with an error in a change of 13% (15% among films), against a bar of 10% and 69% for predicting no change", "least_change_taken_as_resolved": "17%"}}}, "atoms_in_the_cell": {"Al": 26, "O": 60, "Y": 14}, "density_g_per_cm3": 3.972, "youngs_modulus_gpa": 126.81, "mean_coordination": 5.25, "mean_bond_length_angstrom": 2.029, "formation_energy_ev_per_atom": -3.461, "bulk_modulus_gpa": 117.831, "shear_modulus_gpa": 48.011, "failures": [], "structure_from_the_learned_potential": {"cubic_cell_side_angstrom": 10.682, "positions_angstrom": {"Al": [[2.499, 10.351, 6.992], [2.108, 0.321, 4.259], [9.119, 7.042, 6.207], [9.705, 1.7, 0.245], [8.194, 3.931, 2.064], [6.799, 4.547, 8.085], [9.609, 4.224, 9.87], [5.135, 1.02, 7.892], [2.118, 4.341, 10.296], [8.429, 1.525, 8.5], [7.939, 6.804, 9.401], [5.96, 1.904, 2.671], [1.131, 8.178, 5.382], [7.555, 8.709, 3.826], [4.955, 8.06, 2.105], [0.772, 5.062, 5.321], [0.516, 6.799, 10.588], [4.613, 9.267, 4.722], [4.362, 9.803, 9.737], [3.694, 10.542, 1.719], [0.899, 2.521, 5.121], [1.371, 10.678, 10.241], [3.904, 4.029, 8.279], [6.51, 0.731, 5.244], [8.328, 6.846, 1.386], [8.81, 1.064, 3.292]], "O": [[0.492, 5.001, 10.05], [6.551, 3.325, 1.698], [1.437, 0.866, 6.132], [5.411, 4.19, 9.307], [1.16, 7.533, 9.128], [2.46, 2.132, 4.166], [7.236, 0.72, 2.397], [4.547, 8.187, 9.0], [7.683, 7.652, 5.378], [1.127, 9.454, 4.224], [3.147, 5.5, 9.432], [4.04, 6.738, 1.478], [8.432, 5.561, 2.498], [7.084, 2.599, 8.21], [4.146, 5.087, 4.031], [9.131, 0.111, 7.783], [9.818, 5.483, 5.808], [6.269, 9.863, 4.46], [3.975, 9.224, 3.026], [1.703, 3.794, 6.254], [10.182, 2.514, 6.341], [0.963, 7.199, 1.574], [8.357, 8.478, 2.043], [2.245, 4.112, 1.328], [5.586, 0.487, 9.601], [0.823, 1.642, 10.679], [9.003, 9.887, 3.896], [8.795, 7.273, 7.88], [4.691, 1.335, 1.595], [2.109, 8.672, 6.713], [8.148, 1.264, 5.133], [0.671, 4.004, 3.915], [3.813, 10.545, 8.107], [4.4, 2.513, 7.341], [0.058, 1.306, 4.036], [6.871, 4.62, 6.28], [9.316, 3.423, 0.757], [8.223, 4.939, 9.155], [2.981, 10.225, 0.083], [9.805, 0.834, 1.782], [6.146, 7.588, 3.289], [4.045, 5.182, 6.912], [10.248, 8.409, 6.144], [5.612, 2.038, 4.405], [8.648, 2.898, 3.348], [0.02, 9.659, 0.04], [7.668, 8.773, 9.437], [6.236, 0.152, 6.878], [1.572, 6.564, 4.885], [5.228, 9.265, 0.788], [6.969, 6.654, 0.319], [2.605, 3.112, 9.147], [6.407, 6.42, 8.32], [4.791, 7.982, 5.964], [2.087, 0.304, 2.405], [8.133, 1.133, 10.256], [9.418, 6.927, 10.593], [1.244, 10.645, 8.475], [3.503, 10.479, 5.328], [9.771, 2.627, 9.065]], "Y": [[10.654, 9.359, 2.258], [3.914, 3.348, 5.306], [2.462, 5.825, 2.695], [1.14, 2.359, 2.251], [5.68, 6.171, 5.122], [0.988, 2.177, 8.024], [7.336, 9.946, 0.562], [10.113, 8.911, 8.69], [3.044, 7.068, 7.78], [5.034, 6.333, 10.233], [6.538, 8.543, 7.493], [8.562, 3.54, 5.391], [6.109, 2.425, 10.444], [9.928, 0.039, 5.736]]}}, "structure_relaxed_by_dft": {"cubic_cell_side_angstrom": 10.67, "positions_angstrom": {"Al": [[2.517, 10.354, 6.984], [2.119, 0.326, 4.253], [9.11, 7.035, 6.203], [9.69, 1.696, 0.236], [8.184, 3.934, 2.067], [6.777, 4.539, 8.069], [9.589, 4.212, 9.851], [5.157, 1.037, 7.895], [2.109, 4.324, 10.287], [8.408, 1.513, 8.485], [7.919, 6.789, 9.388], [5.953, 1.906, 2.67], [1.143, 8.175, 5.378], [7.546, 8.699, 3.82], [4.943, 8.043, 2.104], [0.78, 5.063, 5.325], [0.505, 6.785, 10.573], [4.611, 9.259, 4.721], [4.356, 9.799, 9.722], [3.694, 10.521, 1.709], [0.908, 2.522, 5.114], [1.366, 0.002, 10.225], [3.895, 4.024, 8.273], [6.51, 0.731, 5.24], [8.316, 6.834, 1.389], [8.806, 1.062, 3.291]], "O": [[0.482, 4.985, 10.047], [6.532, 3.342, 1.718], [1.453, 0.877, 6.122], [5.4, 4.182, 9.305], [1.145, 7.506, 9.101], [2.465, 2.137, 4.153], [7.23, 0.728, 2.387], [4.534, 8.185, 8.985], [7.681, 7.648, 5.369], [1.127, 9.454, 4.223], [3.133, 5.488, 9.419], [4.025, 6.723, 1.479], [8.447, 5.561, 2.516], [7.058, 2.585, 8.199], [4.138, 5.088, 4.028], [9.112, 0.097, 7.768], [9.814, 5.479, 5.814], [6.264, 9.855, 4.453], [3.968, 9.209, 3.028], [1.709, 3.795, 6.254], [10.176, 2.514, 6.334], [0.951, 7.189, 1.572], [8.339, 8.467, 2.043], [2.242, 4.098, 1.331], [5.595, 0.487, 9.604], [0.821, 1.645, 10.664], [8.998, 9.874, 3.888], [8.776, 7.272, 7.871], [4.693, 1.326, 1.591], [2.116, 8.678, 6.707], [8.149, 1.256, 5.123], [0.68, 4.012, 3.916], [3.825, 10.552, 8.102], [4.399, 2.515, 7.334], [0.058, 1.308, 4.034], [6.862, 4.607, 6.262], [9.271, 3.415, 0.741], [8.214, 4.93, 9.12], [2.973, 10.215, 0.076], [9.799, 0.835, 1.776], [6.137, 7.581, 3.284], [4.052, 5.174, 6.907], [10.248, 8.391, 6.139], [5.613, 2.035, 4.405], [8.649, 2.892, 3.338], [0.012, 9.652, 0.033], [7.631, 8.746, 9.441], [6.239, 0.15, 6.871], [1.589, 6.561, 4.887], [5.207, 9.251, 0.789], [6.961, 6.611, 0.321], [2.605, 3.099, 9.139], [6.388, 6.408, 8.304], [4.783, 7.977, 5.957], [2.091, 0.302, 2.399], [8.125, 1.123, 10.239], [9.398, 6.917, 10.583], [1.248, 10.636, 8.459], [3.512, 10.479, 5.324], [9.749, 2.614, 9.052]], "Y": [[10.649, 9.347, 2.251], [3.917, 3.351, 5.301], [2.45, 5.807, 2.7], [1.127, 2.358, 2.251], [5.675, 6.164, 5.12], [0.985, 2.179, 8.008], [7.324, 9.943, 0.562], [10.104, 8.902, 8.668], [3.036, 7.055, 7.759], [5.015, 6.334, 10.221], [6.524, 8.536, 7.495], [8.558, 3.537, 5.384], [6.108, 2.431, 10.454], [9.936, 0.035, 5.726]]}}, "run_times": ["melt and quench on the learned potential PET-MAD-S 1.6 (with VASP's single points, to correct its pressure), 6 runs (100 atoms): 6,286 to 6,564 s each on 4 vCPUs (AMD EPYC).", "r²SCAN+rVV10 relaxation in VASP, 6 runs (100 atoms): 388 to 1,142 s each on 16 vCPUs (AMD EPYC).", "r²SCAN response to a field in VASP, 4 runs (100 atoms): 1,423 to 3,495 s each on 16 vCPUs (AMD EPYC).", "r²SCAN+rVV10 force constants in VASP, 4 runs (100 atoms): 542 to 680 s each on 16 vCPUs (AMD EPYC).", "r²SCAN+rVV10 elastic constants in VASP, 6 runs (100 atoms): 676 to 1,004 s each on 16 vCPUs (AMD EPYC, Intel Xeon).", "HSE06 levels in VASP, 4 runs (100 atoms): 128 to 285 s each on 16 vCPUs (AMD EPYC, Intel Xeon).", "r²SCAN optical spectrum in VASP, 4 runs (100 atoms): 682 to 704 s each on 16 vCPUs (AMD EPYC)."]}